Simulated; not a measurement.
{"formula": "Cs3TlO2", "space_group": "Pmmn", "property": "refractive index and optical absorption", "method": {"name": "r²SCAN+rVV10 by independent particles, moved to HSE06's gap, without excitons, local fields, phonons or spin–orbit coupling", "program": "dft", "known_error": "In our tests on 54 crystals with direct gaps over 1.2 eV, it missed the refractive index measured below the gap by 3% on average, while Abbe numbers were about a quarter too high, and absorption near the edge was often only half the measured."}, "notes": ["Local fields would lower the index and the absorption most for light polarised perpendicular to its layers. In our tests on four layered semiconductors, that index less the one within the layers was 0.2 to 0.6 too high, so a large birefringence may be half the real one, and a small one many times too small or of the wrong sign. If p, d or f levels of Tl form a band edge, spin–orbit coupling mixes them, which can brighten a weak or forbidden transition, though not one that parity forbids, and can shrink the spread between polarisations.", "The onsets share the error of HSE06's gap. In our tests on 150 semiconductors to which it gave 1 to 4 eV, HSE06 missed the measured gap by 0.3 eV on average, and was up to about 1 eV too narrow in ionic ones.", "Coordinates of k are in the reciprocal axes of the conventional cell."], "caution": "Some of these results are doubtful; see the notes after them.", "values": {"refractive_index_at_long_wavelengths": 2.09, "electronic_permittivity": 4.35, "refractive_index_at_589_nm": 1.97, "refractive_index_at_589_nm_by_polarisation": {"along a": 1.49, "along b": 2.24, "along c": 2.18}, "birefringence_at_long_wavelengths": 0.043, "birefringence_at_589_nm": 0.751, "abbe_number": null, "onset_of_direct_absorption_at_1_per_μm_eV": 1.58, "onset_above_band_gap_eV": 0.0, "onset_of_direct_absorption_at_10_per_μm_eV": 3.48, "direct_absorption_at_589_nm_per_μm": 4.5, "efficiency_of_an_ideal_solar_cell_0.5_μm_thick_by_direct_absorption_percent": 30.2}, "structure": {"origin_choice": 2, "cell": {"a": 4.216, "b": 12.99, "c": 6.752}, "sites": [["Cs", "2a", 0.25, 0.25, 0.1143], ["Cs", "4e", 0.25, 0.5019, 0.7537], ["Tl", "2b", 0.25, 0.75, 0.3314], ["O", "4e", 0.25, 0.6254, 0.1072]], "relaxed_in": "r²SCAN+rVV10", "starting_structure": "a calculated one from the Alexandria database"}, "ground_state": {"method": "r²SCAN+rVV10", "program": "dft", "energy_above_hull_meV_per_atom": 0, "magnetic_order": "none"}, "notes_on_the_results": {"notes": ["Every transition is moved up by 0.51 eV, which makes the least direct gap 1.58 eV, as in HSE06. That is also its band gap.", "The transition across r²SCAN+rVV10's least direct gap, at a point near k = (0.47, 0.08, 0), is weak: its Kane energy 2|p|²/m is 0.29 eV, as a mean over polarisations (0.77 along a, 0.01 along b and 0.08 along c). That is summed over the 2 transitions within about 0.03 eV of the lowest. No transition at that point up to 3.0 eV higher has a mean Kane energy of 1 eV.", "Some polarisation reaches 1 per μm at 1.58 eV, and at 1.93 eV all of them do, a spread of 0.35 eV. By axis, it is first reached at 1.58 eV along a, 1.60 eV along b and 1.93 eV along c.", "Up to 9 eV, the mean ε₂, smoothed by 0.1 eV, has peaks of 1.4 at 1.8 eV, 1.1 at 2.9 eV, 5.0 at 4.8 eV and 3.0 at 6.5 eV.", "Light of 589 nm lies above the direct gap, so the index there is the real part of a complex one, which we haven't tested and which can change fast with the wavelength. The mean index rises by 0.0155 from 656 to 486 nm, for an Abbe number of 62.8, which doesn't count, since the crystal absorbs at or near those wavelengths.", "The mean indices, the absorption, its onsets and the efficiency are from n and k averaged over the three principal polarisations, whose permittivities are the eigenvalues of the complex tensor. The electronic permittivity is the mean of those eigenvalues in the static limit, and so needn't be the mean index squared. At 589 nm the three polarisations have indices of 1.49, 2.18 and 2.24, and coefficients 4πk/λ of 11, 0.91 and 1.4 per μm. Where the polarisations differ much, a real film or powder can be far from their mean, depending on its grains' size and orientation.", "Sunlight (AM1.5G) offers 26.3 mA/cm² above the band gap of 1.58 eV, of which a film 500 nm thick on a mirror, with no reflection at its front, absorbs 25.7. With only the radiative loss of a perfect absorber with that gap, a film's efficiency would be 30.2%.", "The remaining notes are on the crystal's structure and ground state.", "The crystal's relaxation began in space group P-1 with 12 atoms in the primitive cell, and ended within 0.03 Å of the higher symmetry of space group Pmmn.", "An estimate puts this formula's other structure higher. It rests on a stored DFT result in the DFT code's r²SCAN, shifted by a fit to the scale of the DFT code's r²SCAN+rVV10. Only the shift depends on a structure that a learned potential relaxed.", "At its size, the gap in r²SCAN+rVV10 is typically 20 to 40% too narrow, by our tests, and can be under half the real one."]}, "run_times": {"this_property": ["HSE06 single point with band energies (12 atoms, 48 k-points, bands at 4 k-points): 49 s on 32 vCPUs (Intel Xeon).", "r²SCAN+rVV10 single point with independent-particle optics (12 atoms, 48 k-points, 12-point k-mesh for the optics, 117 bands, k·p interpolation between the k-points): 17 s on 16 vCPUs (AMD EPYC).", "r²SCAN+rVV10 single point with independent-particle optics (12 atoms, 48 k-points, 1 k-point for the optics, 20 empty bands): 15 s on 16 vCPUs (AMD EPYC).", "Together these used 35 vCPU-minutes."]}}